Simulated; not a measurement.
{"formula": "YRu2Ga2C", "space_group": "P4/mmm", "property": "relaxed structure and formation energy", "method": {"name": "r²SCAN", "program": "dft", "known_error": "On alloys and other crystals with few anions or none in our tests, it missed measured formation enthalpies by 0.05 eV per atom and volumes by 1.5% on average. Its competing phases and elements may have used any of our builds. Put on one zero, their energies agreed within 0.13 meV per atom in nine of ten, but about one magnetic run in fifty ended in another state."}, "notes": ["A learned potential took the relaxation's first steps, and DFT finished it. No distortion of lower symmetry was looked for, except any that an order of spins or orbitals brings, so the crystal may be unstable against one.", "The hull is built from a list of measured and predicted phases of these elements, in the same method. Most of those were relaxed by a learned potential and then loosely by DFT, which in a few left the potential's cell as it was.", "In our tests the cohesive energies of 22 transition metals missed by 0.4 eV per atom on average, and a compound carries its elements' errors in proportion.", "The states at the Fermi level are averaged over about 0.1 eV.", "Our list of phases has no other structure of this formula, so none was compared."], "structure": {"cell": {"a": 4.075, "c": 5.503}, "sites": [["Y", "1a", 0, 0, 0], ["Ru", "2e", 0, 0.5, 0.5], ["Ga", "2h", 0.5, 0.5, 0.2192], ["C", "1b", 0, 0, 0.5]], "relaxed_in": "r²SCAN", "before_relaxation": {"source": "a calculated one from the Alexandria database", "space_group": "P4/mmm", "cell": {"a": 4.099, "c": 5.563}, "sites": [["Y", "1a", 0, 0, 0], ["Ru", "2e", 0, 0.5, 0.5], ["Ga", "2h", 0.5, 0.5, 0.2182], ["C", "1b", 0, 0, 0.5]]}}, "values": {"formation_energy_eV_per_atom": -0.459, "energy_above_hull_meV_per_atom": 36, "cohesive_energy_eV_per_atom": 5.46, "band_gap_eV": 0.0, "states_at_fermi_level_per_eV_per_atom": 0.51, "unenhanced_sommerfeld_coefficient_mJ_per_K2_per_mol_of_atoms": 1.21, "density_g_per_cm3": 8.04, "volume_Å3_per_atom": 15.23, "magnetic_order": "none", "dimensions_of_bonding": 3, "is_polar": false, "nearest_neighbours_Å": {"Ru–C": 2.04, "Ga–Ga": 2.41, "Y–C": 2.75}, "neighbours": {"Y": "2 C at 2.75 Å (180° apart), 8 Ga at 3.12 Å and 8 Ru at 3.42 Å", "Ru": "2 C at 2.04 Å (180° apart), 4 Ga at 2.56 Å, 4 Ru at 2.88 Å and 4 Y at 3.42 Å", "Ga": "1 Ga at 2.41 Å, 4 Ru at 2.56 Å and 4 Y at 3.12 Å [1 more Ga at 3.09 Å]", "C": "4 Ru at 2.04 Å and 2 Y at 2.75 Å [CRu₄Y₂ octahedron]"}, "lowest_mixture_of_other_formulas": [{"formula": "YRu2GaC", "space_group": "Cmcm", "share_of_atoms": 0.417, "formation_energy_eV_per_atom": -0.466, "structure_is_from": "Alexandria"}, {"formula": "Y2Ru2Ga2C", "space_group": "C2/m", "share_of_atoms": 0.292, "formation_energy_eV_per_atom": -0.656, "structure_is_from": "Alexandria"}, {"formula": "RuGa2", "space_group": "Fddd", "share_of_atoms": 0.25, "formation_energy_eV_per_atom": -0.439, "structure_is_from": "the Materials Project"}, {"formula": "C", "share_of_atoms": 0.042}], "energy_above_that_mixture_meV_per_atom": 36}, "notes_on_the_results": {"notes": ["The formation energy is relative to hcp Y (ferromagnetic in r²SCAN, unlike the real metal; the moments lower that metal by about 40 meV per Y atom), hcp Ru, α-Ga and graphite.", "No lower state came from starting with parallel or opposed spins."]}, "run_times": {"relaxation_and_ground_state": ["The learned potential PET-MAD, first guess at the structure, which DFT may not use (6 atoms): 16 s on 4 vCPUs (AMD EPYC).", "r²SCAN single point, 13 runs: from 6 s (6 atoms, 360 k-points, light settings) to 24 s (12 atoms, 180 k-points, spin-polarised, light settings) on 4 vCPUs (AMD EPYC), summing to 2.5 min.", "r²SCAN relaxation (6 atoms, 400 k-points, 6 steps): 14 s on 4 vCPUs (AMD EPYC).", "r²SCAN single point with band energies (6 atoms, 490 k-points, bands at 233 k-points): 13 s on 4 vCPUs (AMD EPYC).", "Together these used 13 vCPU-minutes."]}}